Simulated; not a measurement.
{"formula": "MoPd4Pt3", "space_group": "Pmmn", "property": "electric field gradients and quadrupole couplings", "method": {"name": "r²SCAN", "program": "our DFT code", "known_error": "These runs use's own PAW data, which differ from the ground state's."}, "notes": ["The gradients are for atoms at rest. Vzz is the tensor's principal value of largest size. A coupling is the size of eQVzz/h, for the isotope's tabulated quadrupole moment Q (Stone, IAEA, INDC(NDS)-0833, 2021). A site's number counts its element's sites in the structure's order.", "Spin–orbit coupling is left out, which can move the gradients at and beside Pt. In our tests it moved some heavy elements' by next to nothing, and Bi's in Bi₂Se₃ by over half."], "caution": "Some of these results are doubtful; see the notes after them.", "values": {"sites": {"Mo": {"Vzz_1e21_V_per_m2": -2.47, "asymmetry": 0.41, "isotope": "95Mo", "quadrupole_coupling_size_MHz": 1.32, "highest_NQR_line_MHz": 0.383}, "Pd1": {"Vzz_1e21_V_per_m2": -0.93, "asymmetry": 0.32, "isotope": "105Pd", "quadrupole_coupling_size_MHz": 14.8, "highest_NQR_line_MHz": 4.37}, "Pd2": {"Vzz_1e21_V_per_m2": -5.66, "asymmetry": 0.54, "isotope": "105Pd", "quadrupole_coupling_size_MHz": 90.3, "highest_NQR_line_MHz": 25.8}, "Pd3": {"Vzz_1e21_V_per_m2": 3.63, "asymmetry": 0.28, "isotope": "105Pd", "quadrupole_coupling_size_MHz": 58.0, "highest_NQR_line_MHz": 17.1}, "Pt1": {"Vzz_1e21_V_per_m2": -6.98, "asymmetry": 0.83, "Vzz_axis": "along b"}, "Pt2": {"Vzz_1e21_V_per_m2": -5.81, "asymmetry": 0.68, "Vzz_axis": "at 34° to its shortest bond (to Pt)"}}}, "structure": {"origin_choice": 2, "cell": {"a": 3.919, "b": 7.882, "c": 7.784}, "sites": [["Mo", "2a", 0.25, 0.25, 0.1193], ["Pd", "2a", 0.25, 0.25, 0.6243], ["Pd", "2b", 0.25, 0.75, 0.6314], ["Pd", "4e", 0.25, 0.0018, 0.3723], ["Pt", "2b", 0.25, 0.75, 0.1212], ["Pt", "4e", 0.25, 0.5048, 0.8761]], "relaxed_in": "r²SCAN", "starting_structure": "a calculated one from the Alexandria database"}, "ground_state": {"method": "r²SCAN", "program": "our DFT code", "energy_above_hull_meV_per_atom": 6, "magnetic_order": "none"}, "notes_on_the_results": {"notes": ["By Löwdin's projections in our DFT code, Pt1's d orbitals hold 8.94 electrons, and dxy + dx²−y² − (dxz + dyz)/2 − dz² is −0.07, with z along the axis of Vzz; Pt2's d orbitals hold 8.90 electrons, and dxy + dx²−y² − (dxz + dyz)/2 − dz² is −0.06, with z along the axis of Vzz. These counts move charge from anions to cations, so they compare only between sites with like neighbours, and to about 0.03 electron. A positive imbalance makes Vzz more positive, but uneven p orbitals, which aren't counted, often outweigh it.", "The gradient at Pd1, Pd2, Pd3, Pt1 and Pt2 is what is left of large parts that cancel. In our repeats of gradients over 0.3 × 10²¹ V/m² that passed our other checks, our DFT code's and VASP's sizes differed by over a quarter at 3 of 36 sites of Pd.", "At Mo, Pd1, Pd2 and Pd3, a coarser mesh of k-points may change the gradient by up to a quarter, or by 0.04 × 10²¹ V/m² where it is small.", "We haven't compared a gradient at Pt1 and Pt2 with measurement, so the known error doesn't cover it.", "Where the asymmetry is near 1, Vzz's sign and axis say little."]}, "run_times": {"this_property": ["Our DFT code, r²SCAN single point with electric field gradients (16 atoms, 784 k-points): 94 s on 4 vCPUs (Intel Xeon).", "Our DFT code, r²SCAN single point with electric field gradients on a coarser k-mesh as a check (16 atoms, 400 k-points): 2.6 min on 4 vCPUs (Intel Xeon).", "Our DFT code, r²SCAN single point (16 atoms, 400 k-points): 36 s on 16 vCPUs (Intel Xeon).", "Together these used 26 vCPU-minutes."]}}